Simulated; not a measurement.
{"material": "amorphous As₃₅Te₆₅", "family": "selector and phase-change alloys", "design": {"base": "Te", "second": "As", "second_percent": 35, "third": null, "third_percent": 0, "fourth": null, "fourth_percent": 0}, "nominal_atomic_percent": {"As": 35.0, "Te": 65.0}, "method": "A learned potential (a NEP) made 4 melts of about 99 atoms at 1400 K. The DFT code then cooled them on r²SCAN+rVV10's own forces, from 1200 to 300 K at 14 K/ps under 0.3 GPa, at Γ, with large-core PAW datasets, a cutoff of 300 eV, a smearing of 0.15 eV, steps of 12 fs and a loose convergence of the electrons. It then relaxed the atoms and the volume at 0 K, with its usual datasets. The load was chosen to bring six trial glasses near their measured densities when a learned potential cooled them. So fast a quench leaves more disorder than a real glass has, and the composition may really crystallise or unmix. The DFT code calculated the cells in r²SCAN+rVV10 at Γ, without spin. A cell counts as relaxed if no force is over 0.15 eV/Å. A learned potential proposes how the ions follow a strain or a field, and directions in which it slides are pinned. That can leave one cell's modulus a fifth too high. The moduli are Voigt's averages, an upper bound. Neighbours are counted within 0.4 Å of the sum of their covalent radii but not across four-membered rings, and their means are over the atoms. The mean bond length averages each kind of bond's median. The formation energy is from the elements' crystals, in the same build and at the same cutoff but on their own k-meshes, with no correction. The electrons' responses are plain r²SCAN's. ε∞ and the Born charges are by perturbation theory, on a shifted 2×2×2 mesh. The spectrum is the DFT code's, of independent electrons on a 2×2×2 mesh, with the empty bands raised by HSE06's shift. Tauc's line is fitted where α is 100,000 to 400,000 per cm. The index is at 1550 nm, from that spectrum alone. The index leaves out the defects' absorption, below the Tauc gap or under 0.25 eV in r²SCAN. From that cut up to the foot of the range of Tauc's fit, or to 0.2 eV above the cut if that is higher, ε₂ is capped by a curve of Tauc's form, (1 − cut/E)², which is scaled to meet the spectrum there, so that ε₂ falls to zero with no step. That shape is a choice. The index's standard error holds the cut and the cap still. A nearly gapless cell's index can be a fifth from the others'. In plain r²SCAN the mean gap of the cells is 0.80 eV at Γ, but 0.59 eV on the spectrum's mesh, so a gap at Γ can overstate a cell's band gap.", "check_against_measurements": "None of these values has been checked against measurements.", "density_g_per_cm3": {"mean": 5.324, "standard_error": 0.023, "cells": 4}, "youngs_modulus_gpa": null, "refractive_index": {"mean": 3.997, "standard_error": 0.047, "cells": 4}, "static_dielectric_constant": {"mean": 21.3, "standard_error": 0.211, "cells": 4}, "tauc_gap_ev": {"mean": 0.86, "standard_error": 0.014, "cells": 4}, "mean_coordination": {"mean": 2.395, "standard_error": 0.004, "cells": 4}, "mean_bond_length_angstrom": {"mean": 2.663, "standard_error": 0.002, "cells": 4}, "formation_energy_ev_per_atom": {"mean": 0.112, "standard_error": 0.001, "cells": 4}, "reuss_lower_bound_on_youngs_modulus_gpa": null, "neighbours": {"As": {"As": {"number": 1.014, "median_distance_angstrom": 2.488}, "Te": {"number": 2.0, "median_distance_angstrom": 2.647}}, "Te": {"As": {"number": 1.074, "median_distance_angstrom": 2.647}, "Te": {"number": 0.988, "median_distance_angstrom": 2.794}}}, "spectrum": {"note": "Near and below the gap it includes the defect states that so fast a quench leaves. There one cell's transition can dominate, and so coarse a mesh can exaggerate it.", "photon_energy_ev": [0.4, 0.9, 1.4, 1.9, 2.4, 2.9, 3.4, 3.9], "epsilon_2": [0.0, 0.3, 6.844, 13.446, 16.118, 16.02, 14.58, 12.313]}, "each_cells_hse06_gap_between_levels_at_gamma_ev": [1.229, 0.929, 1.083, 1.143], "hse06_shift_of_the_spectrum_ev": 0.345, "each_cells_refractive_index": [3.877, 4.096, 4.038, 3.974], "notes_on_the_results": {"why_null": "Values of youngs_modulus_gpa and reuss_lower_bound_on_youngs_modulus_gpa that aren't known to be sound are left out.", "remarks": ["HSE06's highest filled and lowest empty levels at Γ may be a defect's.", "HSE06's shift is how much further apart it puts the six levels on each side of the gap, on average, than r²SCAN does.", "Tauc's line is fitted to the cells' mean r²SCAN spectrum of independent electrons, raised by HSE06's shift, where α is 100,000 to 400,000 cm⁻¹.", "The cells that have a spectrum have a mean density of 5.324 g/cm³.", "The index depends on the place and the shape of its cut. With a linear ramp from 0.2 eV below the cut to 0.2 eV above it, in place of the cap, it would be 3.998."]}, "run_times": ["melt and quench on a learned NEP in LAMMPS, and an anneal on PET-MAD-S 1.6, of which only 4 hot melts are used here, 6 runs (97 to 102 atoms): 1,235 to 1,303 s each on 4 vCPUs (AMD EPYC).", "r²SCAN+rVV10 dynamics in the DFT code, for one of a quench's four stages, 16 runs (97 to 102 atoms): 158 to 215 s each on one H100.", "r²SCAN+rVV10 relaxation, 4 runs (97 to 102 atoms): 115 to 638 s each on 8 vCPUs (AMD EPYC, Intel Xeon).", "r²SCAN optical spectrum and HSE06 levels in the DFT code, 4 runs (97 to 102 atoms): 138 to 212 s each on 16 vCPUs (AMD EPYC, Intel Xeon).", "r²SCAN+rVV10 elastic constants in the DFT code, with the ions' moves proposed by the learned potential PET-MAD-S 1.6, 4 runs (97 to 102 atoms): 270 to 950 s each on 16 vCPUs (AMD EPYC, Intel Xeon).", "r²SCAN response to a field in the DFT code, 4 runs (97 to 102 atoms): 24 to 45 s each on one H100.", "r²SCAN+rVV10 force constants in the DFT code, along moves proposed by the learned potential PET-MAD-S 1.6, 4 runs (97 to 102 atoms): 157 to 196 s each on 16 vCPUs (AMD EPYC)."]}